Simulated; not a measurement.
{"formula": "CdZn3Te4", "space_group": "P-43m", "property": "point defect", "of": {"defect": "Te on Cd's site"}, "method": {"name": "HSE06 supercell at one k-point, with the atoms held where r²SCAN+rVV10 left them after a search in PBEsol, and corrected for its size", "program": "VASP 6.6.1, with our DFT code for the band gap and the permittivities, and pydefect 0.10.1 for the correction", "known_error": "This sort of defect wasn't checked systematically, but donors' levels deeper than 0.1 eV were 0.3 eV from measured ones on average, and anion vacancies' 0.5 eV."}, "notes": ["Charges from +4 to −2 were calculated, in a supercell of 48 atoms whose images lie 10.7 Å apart. There, at one mean-value k-point, away from Γ, VASP relaxed 24 defect structures with PBEsol, and then, with r²SCAN+rVV10, the best at each charge that the defect held. A relaxation stops, often at its first step in the second functional, once it is predicted to gain under 4 meV more in the first or 8 meV in the second, and that gain is counted. One that runs out of steps may have up to 50 meV left. The size correction (after Kumagai and Oba) uses a static permittivity of 10.5.", "The remaining notes are on the crystal's structure and ground state.", "The gap in r²SCAN+rVV10 is typically 20 to 30% too narrow, by our tests.", "With spin–orbit coupling a gap in r²SCAN+rVV10 is usually too narrow, so it needn't be nearer the real one than the gap without."], "caution": "Some of these results are doubtful; see the notes after them.", "structure": {"cell": {"a": 6.192}, "sites": [["Cd", "1a", 0, 0, 0], ["Zn", "3c", 0, 0.5, 0.5], ["Te", "4e", 0.2598, 0.2598, 0.2598]], "relaxed_in": "r²SCAN+rVV10", "starting_structure": "an ordered model of a disordered alloy, made by putting other elements into a structure from the Materials Project or the Crystallography Open Database and relaxing it with the learned potential PET-OMat"}, "values": {"host_band_gap_eV": 2.04, "stable_charges": [2, 1, 0, -2], "further_charges_may_be_stable": true, "transition_levels": [{"charges": "+2/+1", "above_valence_band_eV": 0.3, "below_conduction_band_eV": 1.74}, {"charges": "+1/0", "above_valence_band_eV": 0.51, "below_conduction_band_eV": 1.53}, {"charges": "0/-2", "above_valence_band_eV": 1.52, "below_conduction_band_eV": 0.52}]}, "ground_state": {"method": "r²SCAN+rVV10", "program": "our DFT code", "energy_above_hull_meV_per_atom": 11, "magnetic_order": "none"}, "notes_on_the_results": {"notes": ["VASP then ran HSE06 on five of the defect's structures and on the perfect cell, with the atoms held. Those are the states that were stable in r²SCAN or might become so, and the hybrid hasn't tested any other charge. The valence-band top is the perfect cell's highest level, moved by r²SCAN's step from its k-point to the true top, and the gap of 2.0 eV is HSE06's by our DFT code. These values leave out spin–orbit coupling, which narrows the ground state's gap by 0.27 eV.", "As the Fermi level rises through the gap, the defect's charge goes from +2 to +1, then 0, then −2. (+2/+1) lies 0.30 eV above the valence-band top and 1.74 eV below the conduction-band bottom. (+1/0) lies 0.51 eV above the valence-band top and 1.53 eV below the conduction-band bottom. (0/−2) lies 1.52 eV above the valence-band top and 0.52 eV below the conduction-band bottom. It takes more than one electron at once, but there the charge −1 lies 0.07 eV higher, so near that a negative U isn't shown.", "Counting from the valence-band top, the study from r²SCAN+rVV10's energies, in the same gap, has (+2/+1) at 0.27 eV; (+1/0) at 0.56 eV; (0/−2) at 1.43 eV.", "At a charge of +2, it has 4 Te at 2.93 to 2.96 Å, where Cd had 4 Te at 2.79 Å. At a charge of +1, with one unpaired electron and 85% of the atoms' spin on two Te, it has 4 Te at 2.91 to 3.33 Å, where Cd had 4 Te at 2.79 Å, and lies 0.6 Å off the site. At a charge of 0, it has 3 Te at 2.89 to 2.93 Å, where Cd had 4 Te at 2.79 Å, and lies 1.0 Å off the site. At a charge of −2, it has 1 Zn at 2.58 Å and 1 Te at 2.69 Å, where Cd had 4 Te at 2.79 Å, and lies 1.8 Å off the site, and one Te atom has moved 1.2 Å away from the defect's site.", "Places off the site weren't searched at a charge of +4, and so small an ion may lie lower at one. Only the nearest neighbours are listed, so longer bonds may be left out.", "The charge +1 is stable by only 0.11 eV, which is within this method's error, so it may not be stable at all."]}, "run_times": {"this_property": ["Our DFT code, r²SCAN single point, 2 runs (8 atoms): 6 s (54 k-points) and 10 s (256 k-points) on 4 vCPUs (AMD EPYC).", "Our DFT code, r²SCAN single point with band energies, 3 runs (8 atoms): from 6 s (5×5×5 k-mesh, bands at 4 k-points) to 10 s (54 k-points, bands at 19 k-points) on 4 vCPUs (AMD EPYC), summing to 25 s.", "Our DFT code, HSE06 single point with band energies (8 atoms, 54 k-points, bands at 1 k-point): 18 s on 16 vCPUs (AMD EPYC).", "Our DFT code, r²SCAN DFPT Γ-point phonons, permittivity and Born charges with their ground state (8 atoms, 54 k-points, 6×6×6 k-mesh for the density and further k-points of its own for the field's response): 75 s on 4 vCPUs (AMD EPYC).", "pydefect, finite-size charge corrections, 29 runs: 2 to 3 s each on 4 vCPUs, summing to 61 s.", "Its runs, timed or not, include those on the perfect crystal, and the semilocal search for the defect's structures."]}}